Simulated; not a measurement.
{"material": "amorphous C₅₄Si₄₆ at 2.441 g/cm³", "family": "covalent amorphous films", "design": {"base": "Si", "second": "C", "second_percent": 54, "third": null, "third_percent": 0, "fourth": null, "fourth_percent": 0, "packing": 93}, "nominal_atomic_percent": {"C": 54.0, "Si": 46.0}, "method": "One cell of this glass, which learned potentials quenched from the melt and DFT then relaxed. One cell's values scatter about the glass's. Springs hindered gas molecules from forming while it was hot, and where there is Si they also hinder any O from bonding to C or H. The density is an input. So fast a quench leaves far more dangling bonds than a real film has, and the composition may really crystallise or unmix. VASP then calculated the cells in r²SCAN+rVV10 at one k-point, without spin. A cell counts as relaxed if no force is over 0.15 eV/Å. A learned potential proposes how the ions follow a strain or a field, and directions in which it slides are pinned. That can leave one cell's modulus a fifth too high. The moduli are Voigt's averages, an upper bound. Neighbours are counted within 0.4 Å of the sum of their covalent radii but not across four-membered rings, and their means are over the atoms other than hydrogen. The mean bond length averages each kind of bond's median, and leaves out bonds to hydrogen. The formation energy is from the elements' crystals and molecules, whose runs had their own cutoff and k-meshes, with no correction. The electrons' responses are plain r²SCAN's. The spectrum is of independent electrons on a finer mesh, with the empty bands raised by HSE06's shift. The index is at 633 nm, from ε∞ in a finite field, with that spectrum's dispersion. A defect's absorption can pull a cell's index below √ε∞.", "check_against_measurements": {"summary": "Against measurements on deposited films, at their measured densities, this method's mean error, and its root-mean-square error in a change, were: Young's modulus 15% high and 31% (9 cases, and 4 with no value); index 31% high and 76% (10 cases, and 7 with no value); dielectric constant κ 4% low and 23% (13 cases, and 1 with no value). Over amorphous materials of all sorts, they were 1% high and 2% for 50 bond lengths, and 1% high and 13% for 53 coordination numbers. The index did no better than predicting no change. No formation energy or thermal conductivity was compared.", "properties": {"Young's modulus": {"bar": "missed, with an error in a change of 31%, against a bar of 22% and 143% for predicting no change", "least_change_taken_as_resolved": "37%"}, "dielectric constant κ": {"bar": "missed, with an error in a change of 23%, against a bar of 15% and 40% for predicting no change", "least_change_taken_as_resolved": "27%"}, "mean bond length": {"bar": "missed, with an error in a change of 2.7% among films, against a bar of 2% and 22% for predicting no change", "least_change_taken_as_resolved": "4%"}, "mean coordination number": {"bar": "missed, with an error in a change of 13% (15% among films), against a bar of 10% and 69% for predicting no change", "least_change_taken_as_resolved": "17%"}}, "failed": {"refractive index": "an error in a change of 76%, against a bar of 3.5% and 18% for predicting no change"}}, "atoms_in_the_cell": {"C": 54, "Si": 46}, "density_g_per_cm3": 2.441, "youngs_modulus_gpa": 222.541, "mean_coordination": 3.82, "mean_bond_length_angstrom": 1.908, "formation_energy_ev_per_atom": 0.362, "pressure_gpa": -10.165, "bulk_modulus_gpa": 105.714, "shear_modulus_gpa": 96.829, "failures": [], "structure_from_the_learned_potential": {"cubic_cell_side_angstrom": 10.97, "positions_angstrom": {"C": [[1.969, 4.437, 0.54], [10.514, 4.3, 2.181], [4.638, 4.707, 8.277], [3.264, 2.394, 6.489], [3.693, 5.16, 9.42], [9.919, 1.753, 9.694], [3.263, 7.719, 4.302], [9.052, 1.398, 4.27], [9.31, 3.745, 1.865], [8.89, 8.534, 10.064], [6.598, 0.321, 9.686], [6.148, 8.843, 0.856], [3.087, 7.341, 0.194], [7.247, 3.976, 3.483], [3.853, 9.803, 9.964], [4.999, 10.88, 7.384], [10.323, 0.729, 3.643], [7.087, 3.488, 10.541], [3.577, 8.681, 8.781], [5.145, 7.362, 6.478], [6.391, 7.064, 3.642], [2.306, 10.733, 4.93], [8.188, 9.586, 3.689], [0.077, 7.044, 0.951], [9.467, 3.531, 7.121], [1.865, 2.846, 3.855], [9.432, 9.473, 1.387], [6.405, 2.641, 7.588], [9.335, 7.927, 8.724], [1.143, 6.468, 8.968], [2.323, 5.347, 6.279], [1.643, 5.771, 3.293], [0.399, 7.618, 5.853], [7.458, 1.078, 1.654], [0.36, 1.255, 6.174], [9.806, 4.887, 9.985], [9.87, 0.61, 10.117], [1.153, 3.405, 8.537], [7.991, 6.257, 1.245], [7.412, 5.414, 8.003], [5.961, 10.561, 4.499], [2.742, 9.376, 1.893], [2.086, 0.188, 7.811], [0.536, 8.657, 6.779], [4.983, 9.835, 4.175], [6.686, 8.601, 8.327], [4.328, 4.919, 4.672], [10.153, 5.059, 6.985], [8.268, 7.614, 6.09], [0.804, 9.243, 10.096], [4.795, 5.777, 1.92], [9.475, 6.453, 3.825], [3.916, 2.145, 9.459], [8.211, 0.097, 6.724]], "Si": [[4.487, 2.885, 7.848], [7.652, 3.836, 6.996], [2.925, 3.669, 5.131], [10.087, 9.865, 10.661], [8.402, 4.557, 0.289], [1.061, 5.104, 7.618], [1.123, 10.422, 6.396], [4.196, 5.664, 6.527], [1.372, 4.002, 2.55], [6.356, 4.157, 8.992], [6.709, 0.743, 7.751], [9.825, 6.51, 5.718], [1.605, 1.961, 7.421], [2.64, 3.525, 9.878], [9.168, 5.939, 8.502], [3.47, 0.508, 6.456], [1.828, 6.688, 5.018], [9.847, 10.093, 3.05], [9.589, 1.725, 6.132], [4.649, 0.439, 9.349], [3.6, 5.562, 0.438], [10.279, 3.352, 8.926], [7.582, 10.155, 1.868], [8.393, 5.255, 2.858], [0.516, 5.651, 10.652], [6.823, 7.028, 7.25], [6.288, 7.076, 1.727], [0.251, 8.089, 8.619], [8.167, 2.407, 2.826], [9.256, 7.669, 0.747], [7.017, 9.267, 10.043], [8.348, 8.992, 7.381], [10.954, 6.174, 2.604], [8.03, 7.78, 4.241], [3.083, 9.515, 3.681], [5.05, 7.869, 4.713], [2.946, 6.954, 9.368], [1.592, 8.296, 0.762], [1.054, 1.26, 4.392], [4.094, 8.966, 0.653], [7.788, 10.96, 4.87], [5.77, 5.023, 3.509], [7.049, 1.676, 10.958], [3.456, 6.172, 3.262], [2.219, 10.014, 9.191], [4.986, 8.95, 7.645]]}}, "structure_relaxed_by_dft": {"cubic_cell_side_angstrom": 10.97, "positions_angstrom": {"C": [[1.92, 4.454, 0.544], [10.491, 4.314, 2.164], [4.631, 4.731, 8.301], [3.265, 2.413, 6.491], [3.654, 5.153, 9.418], [9.908, 1.765, 9.711], [3.283, 7.732, 4.276], [9.046, 1.385, 4.294], [9.302, 3.693, 1.841], [8.867, 8.551, 10.06], [6.595, 0.329, 9.688], [6.157, 8.842, 0.863], [3.111, 7.351, 0.227], [7.31, 3.985, 3.522], [3.851, 9.82, 9.969], [5.011, 10.874, 7.385], [10.324, 0.721, 3.637], [7.081, 3.471, 10.553], [3.557, 8.664, 8.775], [5.15, 7.367, 6.478], [6.406, 7.043, 3.643], [2.342, 10.753, 4.913], [8.169, 9.556, 3.691], [0.072, 7.085, 0.924], [9.458, 3.495, 7.148], [1.849, 2.865, 3.897], [9.423, 9.485, 1.393], [6.389, 2.63, 7.571], [9.313, 7.93, 8.711], [1.122, 6.476, 8.976], [2.317, 5.366, 6.27], [1.639, 5.787, 3.278], [0.418, 7.602, 5.891], [7.443, 1.059, 1.661], [0.364, 1.228, 6.179], [9.787, 4.892, 9.995], [9.882, 0.614, 10.124], [1.131, 3.413, 8.533], [8.009, 6.26, 1.262], [7.403, 5.4, 7.998], [5.959, 10.607, 4.47], [2.745, 9.35, 1.866], [2.125, 0.188, 7.8], [0.576, 8.668, 6.781], [4.996, 9.879, 4.109], [6.681, 8.596, 8.331], [4.336, 4.933, 4.672], [10.145, 5.045, 6.986], [8.268, 7.6, 6.093], [0.803, 9.246, 10.075], [4.803, 5.767, 1.92], [9.523, 6.486, 3.849], [3.901, 2.158, 9.43], [8.235, 0.041, 6.747]], "Si": [[4.489, 2.903, 7.825], [7.654, 3.818, 7.015], [2.917, 3.711, 5.154], [10.083, 9.871, 10.658], [8.384, 4.579, 0.31], [1.042, 5.114, 7.609], [1.166, 10.419, 6.38], [4.194, 5.677, 6.526], [1.343, 4.001, 2.58], [6.348, 4.148, 9.008], [6.726, 0.723, 7.755], [9.826, 6.487, 5.757], [1.605, 1.956, 7.426], [2.584, 3.564, 9.856], [9.155, 5.933, 8.499], [3.498, 0.523, 6.453], [1.827, 6.701, 4.993], [9.865, 10.061, 3.069], [9.585, 1.689, 6.149], [4.664, 0.422, 9.324], [3.568, 5.552, 0.471], [10.251, 3.355, 8.931], [7.568, 10.139, 1.883], [8.46, 5.264, 2.869], [0.488, 5.662, 10.647], [6.827, 7.024, 7.254], [6.298, 7.066, 1.735], [0.212, 8.088, 8.623], [8.176, 2.383, 2.837], [9.236, 7.687, 0.74], [7.014, 9.282, 10.044], [8.334, 8.999, 7.381], [10.963, 6.216, 2.555], [8.045, 7.768, 4.249], [3.096, 9.517, 3.696], [5.075, 7.842, 4.707], [2.922, 6.944, 9.366], [1.554, 8.311, 0.683], [1.059, 1.27, 4.399], [4.143, 8.949, 0.617], [7.803, 10.933, 4.885], [5.805, 5.025, 3.528], [7.051, 1.665, 0.001], [3.474, 6.163, 3.257], [2.233, 9.99, 9.161], [4.987, 8.948, 7.649]]}}, "run_times": ["melt and quenches on learned NEPs in LAMMPS, and an anneal on PET-MAD-S 1.6, 6 runs (100 atoms): 3,160 to 5,399 s each on 4 vCPUs (AMD EPYC, Intel Xeon).", "r²SCAN+rVV10 relaxation in VASP, 6 runs (100 atoms): 525 to 880 s each on 16 vCPUs (AMD EPYC).", "r²SCAN response to a field in VASP, 3 runs (100 atoms): 2,096 to 2,686 s each on 16 vCPUs (AMD EPYC).", "r²SCAN+rVV10 force constants in VASP, 3 runs (100 atoms): 685 to 815 s each on 16 vCPUs (AMD EPYC).", "r²SCAN+rVV10 elastic constants in VASP, 6 runs (100 atoms): 644 to 1,517 s each on 16 vCPUs (AMD EPYC, Intel Xeon).", "HSE06 levels in VASP, 4 runs (100 atoms): 74 to 810 s each on 16 vCPUs (AMD EPYC, Intel Xeon).", "r²SCAN optical spectrum in VASP, 4 runs (100 atoms): 408 to 867 s each on 16 vCPUs (AMD EPYC).", "r²SCAN response to a field in VASP (again, by damped steps, as the Born charges had missed their sum rule) (100 atoms): 2,747 s on 16 vCPUs (Intel Xeon).", "r²SCAN response to a field in VASP, with no result: 120 s on 16 vCPUs (AMD EPYC)."]}